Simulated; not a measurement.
{"formula": "Sr3Ga3Ge2TaO14", "space_group": "P321", "property": "large polarons", "method": {"name": "r²SCAN, by Fröhlich's model and Feynman's solution of it, from the band masses, the Born charges and the vibrations at Γ", "program": "dft", "known_error": "In our tests on six simple semiconductors and halides, the electrons' coupling lay within 20% of the value that follows from measurements in five (listed by Devreese, arXiv:cond-mat/0004497) and was half of it in CuCl (whose measured phonon we took from memory), and holes, edges of d or f bands and compounds of Pb, Bi or Po weren't tested."}, "notes": ["Spin–orbit coupling is left out. Where the edge is made of the p, d or f levels of Ta, it can change a mass severalfold, and the other values change with the mass.", "Masses are in electron masses, at the polar phonons' energy from each band edge, and α is the Fröhlich coupling. The model leaves out short-range forces, which can trap a carrier whatever its α.", "Here k is in the reciprocal vectors of the cell that is given.", "The remaining notes are on the crystal's structure and ground state.", "In a wide-gap oxide of Ti, V, Nb, Ta, Mo or W, the gap in r²SCAN is typically 0 to 15% below the measured edge of absorption, by our tests."], "structure": {"cell": {"a": 8.396, "c": 5.117}, "sites": [["Sr", "3e", 0.4247, 0, 0], ["Ga", "3f", 0.7516, 0, 0.5], ["Ge", "2d", "1/3", "2/3", 0.4689], ["Ta", "1a", 0, 0, 0], ["O", "2d", "1/3", "2/3", 0.804], ["O", "6g", 0.0905, 0.2183, 0.7674], ["O", "6g", 0.1588, 0.695, 0.3204]], "relaxed_in": "r²SCAN", "starting_structure": "a calculated one from the Materials Cloud three-dimensional crystals database, as copied in the data set Massive Atomic Diversity"}, "values": {"electron_frohlich_coupling": 2.59, "electron_polaron_binding_meV": 141, "electron_polaron_mass_m_e": 0.78, "hole_frohlich_coupling": null, "hole_polaron_binding_meV": null, "hole_polaron_mass_m_e": null, "mean_longitudinal_polar_phonon_meV": 52}, "ground_state": {"method": "r²SCAN", "program": "dft", "energy_above_hull_meV_per_atom": 0, "magnetic_order": "none"}, "notes_on_the_results": {"notes": ["ε∞ is 3.37 and ε₀ is 13.9, and 1/ε∞ − 1/ε₀, as a mean over directions, is 0.223. The longitudinal polar modes that screen most lie between 22 and 101 meV. One mean stands for them only roughly.", "Electrons, at Γ: the conductivity mass is 0.46, and α uses ⟨√m⟩² = 0.46. Summed over the polar modes, α is 2.59, and with a mean phonon of 53 meV the length √(ħ/2mω) is 12.5 Å. The polaron is bound by 141 meV, and its mass is 0.78.", "Holes, at a point near k = (0, 0, 0.38): the conductivity mass is 3.8, and α uses ⟨√m⟩² = 4.4. Summed over the polar modes, α is 7.92, and with a mean phonon of 53 meV the length √(ħ/2mω) is 4.0 Å. The polaron is bound by 507 meV, and its mass is 310. With the band's anisotropy, the coupling is taken to add to the polaron's mass as α = 9.43 would in a round band. By direction and band, the masses run from about 2.1 to 7.4 or more, so one mass stands for them only roughly. The polaron's binding and mass are unsure, since so strongly coupled a carrier may well trap itself and hop, which a large polaron's model doesn't describe. None of these numbers for the holes counts as a value, since in r²SCAN another valley, or a flat stretch of the band, lies within 0.05 eV of their edge, and the model leaves that out."]}, "run_times": {"this_property": ["r²SCAN DFPT Γ-point phonons, permittivity and Born charges with their ground state (23 atoms, 36 k-points, 6×6×6 k-mesh for the field's response in a reduced basis): 5.9 min on 16 vCPUs (AMD EPYC).", "r²SCAN single point with band energies, 2 runs (23 atoms, 36 k-points): 17 s (bands at 56 k-points) and 19 s (bands at 70 k-points) on 16 vCPUs (AMD EPYC).", "r²SCAN single point with band energies, 3 runs (23 atoms, 36 k-points, bands at 22 k-points): 28 to 41 s each on 4 vCPUs (AMD EPYC), summing to 1.8 min.", "Together these used 1.9 vCPU-hours."]}}